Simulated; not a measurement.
{"formula": "TiWCr4", "space_group": "F-43m", "property": "plasma frequency and Fermi velocity", "method": {"name": "r²SCAN", "program": "The DFT code and BoltzTraP2 26.3.1", "known_error": "In our tests on 28 metals, its plasma frequencies missed the measured ones by 13% in the median and were mostly too high, most of all in the magnets Fe and FeSn, at 1.7 and 2.6 times the measured."}, "notes": ["BoltzTraP2 interpolated the bands from 104 irreducible k-points. The sums over the Fermi surface are at 300 K, without spin–orbit coupling. The plasma frequency is Drude's, unscreened. All electrons are taken to have one mean free path λ, which isn't calculated. Correlations that make electrons heavier are left out.", "The remaining notes are on the crystal's structure and ground state.", "r²SCAN puts the magnetic metals Cr, Fe and Co too low in energy beside many of their compounds, so one that has been made can seem unstable, most of all where that element is among its competing phases."], "values": {"plasma_frequency_eV": 4.08, "rms_fermi_velocity_1e5_m_per_s": 3.01, "resistivity_times_mean_free_path_1e-16_ohm_m2": 9.68}, "structure": {"cell": {"a": 6.786}, "sites": [["Ti", "4a", 0, 0, 0], ["W", "4c", 0.25, 0.25, 0.25], ["Cr", "16e", 0.6248, 0.6248, 0.6248]], "relaxed_in": "r²SCAN", "starting_structure": "a calculated one from the Alexandria database"}, "ground_state": {"method": "r²SCAN", "program": "dft", "energy_above_hull_meV_per_atom": 162, "magnetic_order": "none"}, "notes_on_the_results": {"notes": ["On their own k-mesh, these sums have 0.91 states per eV and atom at the Fermi level."]}, "run_times": {"this_property": ["r²SCAN single point with band energies, 3 runs (6 atoms, 8×8×8 k-mesh): from 10 s (bands at 45 k-points) to 23 s (bands at 320 k-points) on 4 vCPUs (AMD EPYC), summing to 43 s.", "BoltzTraP2, band interpolation and Boltzmann transport, 2 runs (6 atoms, 5 bands): 5 s (45 irreducible k-points) and 5 s (104 irreducible k-points) on 4 vCPUs (AMD EPYC).", "Together these used 3.5 vCPU-minutes."]}}